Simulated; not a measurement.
{"material": "Ti₅Sn₃ on AlN(000-1)", "family": "contacts to nitride semiconductors", "design": {"semiconductor": "AlN", "face": "(000-1)", "contact": "Ti5Sn3"}, "name": "Ti₅Sn₃ on AlN(000-1)", "semiconductor": "AlN", "semiconductor_face": "(000-1)", "contact": "Ti5Sn3", "contact_structure": "relaxed from COD 1541129", "contact_space_group": "P6_3/mcm", "spin": "none, so any magnetic order is left out", "terminating_element": null, "segregated_element": null, "method": "Periodic cells of alternating semiconductor and contact, each with two interfaces and its own orientation of the contact, which takes the strain. The learned potential PET-MAD chose each cell's endings and arrangement. Our DFT code then relaxed all but the semiconductor's middle in r²SCAN (PAW, 480 eV). A barrier joins r²SCAN's Fermi level to the bulk's HSE06 band edges through the electrostatic potential in that middle, with spin–orbit coupling in the valence edge. It is the named face's, and the interface energy is the mean of that face's and the opposite one's. The interface energy is against the bulk semiconductor and the strained contact, whose strain energy is the learned potential's, at the chemical potentials given, which are in the middle of any range that is left free, and against the pure element for any added atoms. That with no reservoir has each cell at the potentials that favour it least, of those that the two crystals allow. A relaxation has settled once its forces are under 0.12 eV/Å and the next step promises under 0.03 eV, or once they are under 0.35 eV/Å and two steps have gained under 0.03 eV.", "check_against_measurements": {"summary": "This method failed its comparison with measurements on such contacts. Against published electron barriers of 13 contacts on GaN and AlN, it was 1.16 eV off (root mean square), though studies of n-type and p-type layers differ by more than that among themselves. Within one study, the difference between two contacts was 1.00 eV off, which is worse than the 0.42 eV of predicting none. AlGaN₂, BN, most compounds and interface energies are unchecked. That comparison came before the search was made to favour stoichiometric faces, and a rerun of most of its cases was still worse than predicting none. The calculated gaps of GaN and AlN are 3.15 and 5.61 eV, against a measured 3.43 (Liu et al., MRS Proceedings) and 6.02 (Physical Review B 82, 075208, 2010). So these values are this method's, and aren't known to be a real contact's.", "properties": {}}, "notes": ["with one cell, the barrier is that of the arrangement found, and another search could give a different one", "on this polar face the barrier is rough, as the potential's slope in the semiconductor's middle is followed in a straight line to the face", "every interface is clean and at 0 K; the search lets the outer 3 to 4 Å of each crystal mix, which for a reactive metal can take up most or all of the contact, as that may be only 11 Å thick", "the search is short and can miss the lowest arrangement, and the barriers have no image lowering or band bending", "the k-mesh is shifted to leave out the zone's centre, so states at a band's very edge aren't sampled; a negative barrier means that the Fermi level lies in the band, and its size is rough", "VASP supplied the band edges' small steps from the k-mesh to the true extrema, and the spin–orbit shift", "in choosing the cells, any more or less N than a stoichiometric face has was priced at whichever end of the semiconductor's range of chemical potentials favours it least", "the search could add or remove outer atoms, so the element that meets the contact needn't be the one that usually ends this face"], "electron_barrier_eV": 2.61, "hole_barrier_eV": 3.0, "hse06_band_gap_eV": 5.61, "interface_energy_J_per_m2": 1.95, "interface_energy_with_no_reservoir_J_per_m2": 1.96, "values_are": "means over the cells", "cells_without_a_result": 0, "barrier_standard_error_eV": 0.27, "barrier_standard_error_is": "from the 0.27 eV by which such a contact's cells usually scatter", "chemical_potentials_against_the_elements_eV": {"Al": -1.63, "N": -1.63, "Ti": -0.36, "Sn": -0.59}, "cells": [{"contact_face": "(0001)", "contact_strains_percent": [2.2, 2.2], "area_angstrom2": 58.5, "formula": "Al63N63Sn20Ti33", "electron_barrier_eV": 2.61, "hole_barrier_eV": 3.0, "interface_energy_J_per_m2": 1.95, "rough_electron_barrier_at_the_opposite_face_eV": 1.96, "k_mesh": [4, 4, 1], "largest_force_eV_per_angstrom": 0.081, "relaxation_settled": true, "thickest_mixed_layer_angstrom": 0.0, "contact_atoms": 53, "contact_atoms_over_3.6_angstrom_from_the_semiconductors": 40, "structure_from_the_learned_potential": {"lattice_angstrom": [[6.212, 5.38, 0.0], [-7.765, 2.69, 0.0], [-1.693, 2.444, 40.731]], "species": ["Sn", "Sn", "Sn", "Ti", "Ti", "Ti", "Ti", "Ti", "Ti", "Ti", "Ti", "Sn", "Sn", "Sn", "Al", "Al", "Al", "Al", "Al", "Al", "Al", "N", "N", "N", "N", "N", "N", "N", "Al", "Al", "Al", "Al", "Al", "Al", "Al", "N", "N", "N", "N", "N", "N", "N", "Al", "Al", "Al", "Al", "Al", "Al", "Al", "N", "N", "N", "N", "N", "N", "N", "Al", "Al", "Al", "Al", "Al", "Al", "Al", "N", "N", "N", "N", "N", "N", "N", "Al", "Al", "Al", "Al", "Al", "Al", "Al", "N", "N", "N", "N", "N", "N", "N", "Al", "Al", "Al", "Al", "Al", "Al", "Al", "N", "N", "N", "N", "N", "N", "N", "Al", "Al", "Al", "Al", "Al", "Al", "Al", "N", "N", "N", "N", "N", "N", "N", "Al", "Al", "Al", "Al", "Al", "Al", "Al", "N", "N", "N", "N", "N", "N", "N", "Al", "Al", "Al", "Al", "Al", "Al", "Al", "N", "N", "N", "N", "N", "N", "N", "Ti", "Ti", "Ti", "Ti", "Sn", "Sn", "Ti", "Sn", "Sn", "Sn", "Ti", "Ti", "Ti", "Ti", "Ti", "Sn", "Sn", "Sn", "Ti", "Ti", "Ti", "Ti", "Ti", "Sn", "Sn", "Sn", "Ti", "Ti", "Ti", "Ti", "Ti", "Sn", "Sn", "Sn", "Ti", "Ti", "Ti", "Ti", "Ti"], "cartesian_positions_angstrom": [[0.953, 2.26, -15.341], [3.044, 6.114, -15.342], [-2.427, 5.062, -15.334], [-4.714, 3.092, -15.28], [5.897, 5.12, -15.268], [0.386, 5.226, -15.275], [-1.547, 2.684, -13.981], [3.112, 3.582, -13.908], [1.609, 6.566, -12.851], [-6.487, 3.474, -12.854], [-1.316, 6.085, -12.846], [4.64, 5.621, -12.681], [0.579, 3.889, -12.682], [-3.656, 3.922, -12.683], [-1.561, 8.054, -10.303], [-4.665, 2.706, -10.301], [0.02, 5.376, -10.3], [-3.119, 5.355, -10.229], [1.541, 2.713, -10.225], [3.135, 5.379, -10.225], [-1.551, 2.691, -10.111], [-1.554, 6.257, -9.721], [1.57, 6.283, -9.719], [-6.225, 3.596, -9.717], [3.108, 3.586, -9.685], [-0.006, 3.596, -9.616], [-1.538, 0.898, -9.618], [-3.11, 3.574, -9.618], [-1.549, 6.271, -7.755], [1.556, 6.282, -7.754], [-6.217, 3.586, -7.753], [3.107, 3.586, -7.734], [0.003, 3.593, -7.699], [-3.112, 3.585, -7.7], [-1.548, 0.891, -7.7], [0.006, 5.391, -7.188], [-1.544, 8.059, -7.188], [-4.67, 2.688, -7.188], [-3.102, 5.386, -7.184], [1.559, 2.683, -7.184], [3.099, 5.378, -7.185], [-1.552, 2.689, -7.165], [-4.664, 2.688, -5.26], [-3.103, 5.384, -5.257], [-1.552, 2.689, -5.246], [0.003, 5.386, -5.26], [0.006, -0.005, -5.26], [1.557, 2.686, -5.257], [3.102, 5.379, -5.257], [-6.213, 3.585, -4.692], [3.106, 3.586, -4.695], [-3.11, 3.587, -4.698], [-1.551, 6.274, -4.692], [-1.552, 0.892, -4.698], [0.003, 3.588, -4.699], [1.554, 6.277, -4.692], [-6.212, 3.586, -2.781], [3.106, 3.586, -2.781], [-3.106, 3.586, -2.781], [-1.553, 6.276, -2.781], [-1.553, 0.897, -2.781], [0.0, 3.586, -2.781], [1.553, 6.276, -2.781], [-4.659, 2.69, -2.193], [-3.106, 5.38, -2.193], [-1.553, 2.69, -2.193], [0.0, 5.38, -2.193], [0.0, 0.0, -2.193], [1.553, 2.69, -2.193], [3.106, 5.38, -2.193], [-4.659, 2.69, -0.294], [-3.106, 5.38, -0.294], [-1.553, 2.69, -0.294], [0.0, 5.38, -0.294], [0.0, 0.0, -0.294], [1.553, 2.69, -0.294], [3.106, 5.38, -0.294], [-6.212, 3.586, 0.294], [3.106, 3.586, 0.294], [-3.106, 3.586, 0.294], [-1.553, 6.276, 0.294], [-1.553, 0.897, 0.294], [0.0, 3.586, 0.294], [1.553, 6.276, 0.294], [-6.212, 3.586, 2.193], [3.106, 3.586, 2.193], [-3.106, 3.586, 2.193], [-1.553, 6.276, 2.193], [-1.553, 0.897, 2.193], [0.0, 3.586, 2.193], [1.553, 6.276, 2.193], [-4.659, 2.69, 2.781], [-3.106, 5.38, 2.781], [-1.553, 2.69, 2.781], [0.0, 5.38, 2.781], [0.0, 0.0, 2.781], [1.553, 2.69, 2.781], [3.106, 5.38, 2.781], [-4.658, 2.688, 4.666], [-3.105, 5.38, 4.679], [-1.553, 2.691, 4.67], [0.002, 5.38, 4.673], [0.001, -0.001, 4.676], [1.554, 2.69, 4.676], [3.107, 5.38, 4.671], [-6.206, 3.582, 5.279], [3.104, 3.59, 5.282], [-3.11, 3.58, 5.283], [-1.549, 6.274, 5.281], [-1.555, 0.9, 5.279], [-0.004, 3.587, 5.282], [1.555, 6.279, 5.284], [-6.204, 3.578, 7.161], [-1.56, 0.905, 7.162], [-0.006, 3.588, 7.167], [3.104, 3.593, 7.169], [-3.113, 3.578, 7.168], [-1.544, 6.272, 7.169], [1.558, 6.281, 7.167], [-3.106, 5.368, 7.746], [-0.003, 0.012, 7.752], [1.544, 2.68, 7.751], [0.022, 5.38, 7.79], [3.102, 5.394, 7.796], [-1.561, 2.692, 7.804], [-4.656, 2.681, 7.836], [-0.005, 0.003, 9.616], [1.551, 2.68, 9.615], [-3.103, 5.385, 9.616], [0.026, 5.396, 9.676], [-1.564, 2.688, 9.689], [3.093, 5.377, 9.687], [-4.648, 2.669, 9.736], [-1.55, 6.29, 10.128], [3.097, 3.571, 10.141], [0.007, 3.587, 10.246], [-6.22, 3.581, 10.271], [-1.551, 0.881, 10.28], [-3.103, 3.607, 10.333], [1.568, 6.267, 10.436], [-0.069, 3.424, 12.2], [-6.34, 3.6, 12.24], [-1.457, 0.973, 12.256], [-2.993, 3.644, 12.322], [-1.51, 6.276, 12.323], [2.978, 3.422, 12.329], [1.613, 6.244, 12.518], [-4.707, 3.064, 14.546], [3.632, 4.921, 14.713], [-0.656, 4.778, 14.684], [-1.79, 2.224, 14.824], [1.291, 2.691, 14.821], [-1.259, 7.887, 14.866], [-3.21, 5.12, 15.893], [1.432, 6.063, 16.023], [-3.133, 2.617, 17.362], [-1.052, 6.446, 17.381], [2.367, 3.671, 17.347], [4.657, 5.668, 17.392], [-5.937, 3.578, 17.237], [-0.442, 3.464, 17.34], [-3.214, 5.144, 18.671], [1.454, 6.028, 18.697], [-4.85, 3.195, 20.01], [3.668, 4.815, 20.048], [-0.73, 4.705, 20.035], [-2.012, 2.2, 20.056], [1.386, 2.859, 20.021], [-1.298, 7.675, 20.05], [-3.228, 5.124, 21.39], [1.434, 6.04, 21.381], [-3.16, 2.592, 22.738], [-1.069, 6.461, 22.73], [2.295, 3.647, 22.723], [4.578, 5.618, 22.727], [-6.0, 3.58, 22.704], [-0.506, 3.508, 22.713], [-3.238, 5.134, 24.076], [1.424, 6.026, 24.095]]}, "structure_relaxed_in_r2scan": {"lattice_angstrom": [[6.212, 5.38, 0.0], [-7.765, 2.69, 0.0], [-1.668, 2.495, 40.747]], "species": ["Sn", "Sn", "Sn", "Ti", "Ti", "Ti", "Ti", "Ti", "Ti", "Ti", "Ti", "Sn", "Sn", "Sn", "Al", "Al", "Al", "Al", "Al", "Al", "Al", "N", "N", "N", "N", "N", "N", "N", "Al", "Al", "Al", "Al", "Al", "Al", "Al", "N", "N", "N", "N", "N", "N", "N", "Al", "Al", "Al", "Al", "Al", "Al", "Al", "N", "N", "N", "N", "N", "N", "N", "Al", "Al", "Al", "Al", "Al", "Al", "Al", "N", "N", "N", "N", "N", "N", "N", "Al", "Al", "Al", "Al", "Al", "Al", "Al", "N", "N", "N", "N", "N", "N", "N", "Al", "Al", "Al", "Al", "Al", "Al", "Al", "N", "N", "N", "N", "N", "N", "N", "Al", "Al", "Al", "Al", "Al", "Al", "Al", "N", "N", "N", "N", "N", "N", "N", "Al", "Al", "Al", "Al", "Al", "Al", "Al", "N", "N", "N", "N", "N", "N", "N", "Al", "Al", "Al", "Al", "Al", "Al", "Al", "N", "N", "N", "N", "N", "N", "N", "Ti", "Ti", "Ti", "Ti", "Sn", "Sn", "Ti", "Sn", "Sn", "Sn", "Ti", "Ti", "Ti", "Ti", "Ti", "Sn", "Sn", "Sn", "Ti", "Ti", "Ti", "Ti", "Ti", "Sn", "Sn", "Sn", "Ti", "Ti", "Ti", "Ti", "Ti", "Sn", "Sn", "Sn", "Ti", "Ti", "Ti", "Ti", "Ti"], "cartesian_positions_angstrom": [[0.97, 2.247, -15.36], [3.031, 6.132, -15.379], [-2.388, 5.082, -15.363], [-4.621, 3.164, -15.238], [5.806, 5.151, -15.227], [0.418, 5.154, -15.231], [-1.544, 2.688, -13.977], [3.137, 3.6, -13.946], [1.544, 6.599, -12.94], [-6.462, 3.438, -12.904], [-1.274, 6.122, -12.906], [4.629, 5.635, -12.666], [0.602, 3.882, -12.679], [-3.633, 3.949, -12.668], [-1.546, 8.046, -10.324], [-4.684, 2.694, -10.328], [0.022, 5.396, -10.326], [-3.13, 5.342, -10.25], [1.53, 2.733, -10.252], [3.152, 5.379, -10.251], [-1.557, 2.688, -10.246], [-1.565, 6.252, -9.704], [1.582, 6.275, -9.697], [-6.224, 3.614, -9.705], [3.106, 3.587, -9.673], [-0.026, 3.603, -9.63], [-1.526, 0.907, -9.625], [-3.113, 3.558, -9.628], [-1.552, 6.269, -7.776], [1.559, 6.28, -7.774], [-6.218, 3.59, -7.777], [3.105, 3.586, -7.757], [-0.01, 3.592, -7.741], [-3.109, 3.576, -7.739], [-1.543, 0.9, -7.738], [0.004, 5.389, -7.178], [-1.545, 8.059, -7.179], [-4.672, 2.688, -7.178], [-3.106, 5.38, -7.177], [1.552, 2.689, -7.177], [3.105, 5.38, -7.175], [-1.554, 2.689, -7.148], [-4.664, 2.688, -5.272], [-3.105, 5.38, -5.27], [-1.554, 2.69, -5.256], [0.001, 5.384, -5.272], [0.004, -0.004, -5.272], [1.553, 2.688, -5.27], [3.105, 5.379, -5.269], [-6.213, 3.587, -4.683], [3.106, 3.586, -4.686], [-3.111, 3.587, -4.684], [-1.553, 6.275, -4.684], [-1.551, 0.893, -4.684], [0.002, 3.59, -4.684], [1.554, 6.277, -4.684], [-6.212, 3.586, -2.781], [3.106, 3.586, -2.781], [-3.106, 3.586, -2.781], [-1.553, 6.276, -2.781], [-1.553, 0.897, -2.781], [0.0, 3.586, -2.781], [1.553, 6.276, -2.781], [-4.659, 2.69, -2.193], [-3.106, 5.38, -2.193], [-1.553, 2.69, -2.193], [0.0, 5.38, -2.193], [0.0, 0.0, -2.193], [1.553, 2.69, -2.193], [3.106, 5.38, -2.193], [-4.659, 2.69, -0.294], [-3.106, 5.38, -0.294], [-1.553, 2.69, -0.294], [0.0, 5.38, -0.294], [0.0, 0.0, -0.294], [1.553, 2.69, -0.294], [3.106, 5.38, -0.294], [-6.212, 3.586, 0.294], [3.106, 3.586, 0.294], [-3.106, 3.586, 0.294], [-1.553, 6.276, 0.294], [-1.553, 0.897, 0.294], [0.0, 3.586, 0.294], [1.553, 6.276, 0.294], [-6.212, 3.586, 2.193], [3.106, 3.586, 2.193], [-3.106, 3.586, 2.193], [-1.553, 6.276, 2.193], [-1.553, 0.897, 2.193], [0.0, 3.586, 2.193], [1.553, 6.276, 2.193], [-4.659, 2.69, 2.781], [-3.106, 5.38, 2.781], [-1.553, 2.69, 2.781], [0.0, 5.38, 2.781], [0.0, 0.0, 2.781], [1.553, 2.69, 2.781], [3.106, 5.38, 2.781], [-4.661, 2.683, 4.674], [-3.11, 5.375, 4.692], [-1.558, 2.686, 4.68], [-0.003, 5.376, 4.682], [-0.002, -0.006, 4.686], [1.55, 2.687, 4.687], [3.103, 5.376, 4.682], [-6.208, 3.578, 5.263], [3.101, 3.587, 5.272], [-3.114, 3.574, 5.27], [-1.552, 6.269, 5.271], [-1.558, 0.894, 5.266], [-0.008, 3.583, 5.267], [1.55, 6.275, 5.269], [-6.209, 3.569, 7.162], [-1.567, 0.896, 7.167], [-0.012, 3.581, 7.17], [3.097, 3.586, 7.181], [-3.121, 3.565, 7.174], [-1.547, 6.263, 7.179], [1.552, 6.274, 7.171], [-3.11, 5.357, 7.715], [-0.009, 0.003, 7.724], [1.535, 2.669, 7.723], [0.018, 5.371, 7.767], [3.094, 5.387, 7.77], [-1.564, 2.684, 7.772], [-4.668, 2.672, 7.811], [-0.02, -0.008, 9.609], [1.541, 2.666, 9.608], [-3.11, 5.367, 9.606], [0.021, 5.385, 9.685], [-1.564, 2.677, 9.681], [3.076, 5.364, 9.691], [-4.661, 2.66, 9.75], [-1.558, 6.279, 10.083], [3.088, 3.552, 10.081], [0.007, 3.577, 10.214], [-6.24, 3.573, 10.244], [-1.565, 0.864, 10.236], [-3.106, 3.594, 10.273], [1.553, 6.256, 10.403], [-0.093, 3.395, 12.164], [-6.37, 3.611, 12.213], [-1.5, 1.007, 12.21], [-2.939, 3.562, 12.258], [-1.569, 6.269, 12.312], [3.045, 3.433, 12.314], [1.631, 6.265, 12.514], [-4.68, 3.125, 14.511], [3.694, 4.99, 14.719], [-0.583, 4.8, 14.655], [-1.82, 2.29, 14.785], [1.367, 2.76, 14.812], [-1.232, 7.954, 14.809], [-3.162, 5.181, 15.861], [1.482, 6.131, 16.029], [-3.093, 2.686, 17.356], [-1.016, 6.521, 17.353], [2.401, 3.73, 17.34], [4.669, 5.726, 17.402], [-5.875, 3.647, 17.2], [-0.404, 3.508, 17.297], [-3.173, 5.208, 18.654], [1.493, 6.086, 18.683], [-4.806, 3.25, 19.991], [3.703, 4.87, 20.042], [-0.691, 4.769, 20.017], [-1.966, 2.247, 20.035], [1.433, 2.917, 20.019], [-1.261, 7.76, 20.039], [-3.197, 5.182, 21.376], [1.475, 6.095, 21.368], [-3.111, 2.651, 22.729], [-1.031, 6.517, 22.726], [2.33, 3.701, 22.725], [4.612, 5.67, 22.695], [-5.958, 3.64, 22.66], [-0.458, 3.531, 22.682], [-3.2, 5.191, 24.062], [1.471, 6.086, 24.075]]}}], "run_times": ["structure search with the learned potential PET-MAD (179 atoms): 937 s on 16 vCPUs (AMD EPYC).", "r²SCAN relaxation in our DFT code (179 atoms): 215 s on 16 vCPUs (Intel Xeon).", "r²SCAN single point in our DFT code (179 atoms): 1,299 s on 16 vCPUs (Intel Xeon)."]}